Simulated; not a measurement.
{"formula": "Zr5AlSb3", "space_group": "P6_3/mcm", "property": "surface energy and work function", "of": {"face": "(1 0 -1 1)", "terminations": ["Al, with Zr at 0.09 Å beneath it as cut", "Zr, with Sb at 0.54 Å beneath it as cut"]}, "method": {"name": "r²SCAN on a slab", "program": "dft", "known_error": "In our r²SCAN tests, work functions were 0.2 eV too low on average and up to 0.7 (37 faces of 16 crystals), and five elements' mean surface energies within 21% of measurement; compounds' are untested."}, "notes": ["The surface stress is rough: in our test on one face of a metal, it went from 0.8 to 1.9 N/m with the mesh and the thickness.", "The cut breaks 19.3 Zr–Sb (2.99 to 3.09 Å), 16.9 Zr–Zr (2.92 to 3.75 Å), 6.0 Zr–Al (2.77 Å) and 1.2 Al–Al (2.92 Å) bonds per nm², for the two new faces together.", "The slab's two sides differ, so its energy and stress are their means, and any pair of numbers is in the order of the terminations.", "The slab is bare and stoichiometric. A learned potential (PET-OMat) chose its cut and starting positions, from which r²SCAN relaxed it, with its middle held. A reconstruction may have been missed, and no other thickness was tried.", "The values leave out spin–orbit coupling."], "structure": {"cell": {"a": 8.691, "c": 5.842}, "sites": [["Zr", "4d", "1/3", "2/3", 0], ["Zr", "6g", 0.2702, 0, 0.25], ["Al", "2b", 0, 0, 0], ["Sb", "6g", 0.6124, 0, 0.25]], "relaxed_in": "r²SCAN", "starting_structure": "a calculated one from the Materials Project", "slab": {"atoms": 54, "thickness_A": 13.8, "surface_cell": {"a": 8.69, "b": 10.47, "gamma": 65.5}}}, "values": {"mean_surface_energy_J_per_m2": 1.54, "work_function_eV": [3.83, 3.54], "mean_tensile_surface_stress_averaged_over_directions_N_per_m": 1.8, "outer_atoms_move_out_from_slab_middle_A": [{"Al": 0.11}, {"Zr": -0.4}]}, "ground_state": {"method": "r²SCAN", "program": "dft", "energy_above_hull_meV_per_atom": 0, "magnetic_order": "none"}, "notes_on_the_results": {"notes": ["Another cut of this face gives 1.52 J/m², as the mean of its two sides.", "Another cut of this face gives 1.53 J/m²."]}, "run_times": {"this_property": ["The learned potential PET-OMat, first guess at the structure, which DFT may not use (18 atoms): 11 s on 4 vCPUs (Intel Xeon).", "The learned potential PET-OMat, screening and relaxations of candidate slabs, 4 runs: from 68 s (at most 166 atoms, 1 face) to 3.2 min (at most 112 atoms, 12 faces) on 16 vCPUs, summing to 7.3 min.", "r²SCAN relaxation in a fixed cell, 2 runs (cell with vacuum): 4 s (36 atoms, 35 k-points, 4 steps) and 10 s (72 atoms, 15 k-points, 10 steps) on one H100 GPU.", "r²SCAN single point, 3 runs: from 1.9 min (36 atoms, 70 k-points, cell with vacuum) to 3.0 min (36 atoms, 336 k-points) on 4 vCPUs, summing to 6.9 min.", "r²SCAN single point (72 atoms, 28 k-points, cell with vacuum): 6 s on one H100 GPU.", "r²SCAN relaxation in a fixed cell, 4 runs (cell with vacuum): from 40 s (36 atoms, 25 k-points, 6 steps) to 5.2 min (108 atoms, 12 k-points, 6 steps) on 16 vCPUs, summing to 11 min.", "r²SCAN single point, 7 runs: from 16 s (18 atoms, 588 k-points) to 4.0 min (108 atoms, 24 k-points, cell with vacuum) on 16 vCPUs, summing to 14 min.", "Together these used 9.3 vCPU-hours and 21 s of an H100.", "These runs were for 6 cuts of its faces together."]}}